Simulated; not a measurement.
{"formula": "Dy4BIBr4", "space_group": "C2/m", "property": "plasma frequency and Fermi velocity", "method": {"name": "r²SCAN+rVV10", "program": "Our DFT code and BoltzTraP2 26.3.1", "known_error": "In our tests on 28 metals, its plasma frequencies missed the measured ones by 13% in the median and were mostly too high, most of all in the magnets Fe and FeSn, at 1.7 and 2.6 times the measured."}, "notes": ["BoltzTraP2 interpolated the bands from 1513 irreducible k-points. The sums over the Fermi surface are at 300 K, without spin–orbit coupling. The plasma frequency is Drude's, unscreened. All electrons are taken to have one mean free path λ, which isn't calculated. Correlations that make electrons heavier are left out.", "The remaining notes are on the crystal's structure and ground state.", "Dy is calculated as trivalent, with its 4f electrons held in the core, so their moment and levels are left out. Its PAW file is pslibrary's, regenerated with an added f projector that was set by agreement with VASP.", "The ground state's values with spin–orbit coupling are our DFT code's without it, plus the changes that VASP finds in r²SCAN, since our DFT code can't add it with our PAW files that hold 4f electrons in the core."], "values": {"plasma_frequency_eV": 2.16, "rms_fermi_velocity_1e5_m_per_s": 3.63, "resistivity_times_mean_free_path_1e-16_ohm_m2": 41.5, "lowest_plasma_frequency_eV": 0.85, "highest_plasma_frequency_eV": 3.44, "resistivity_times_mean_free_path_along_best_axis_1e-16_ohm_m2": 17.5, "resistivity_times_mean_free_path_along_worst_axis_1e-16_ohm_m2": 180}, "structure": {"cell": {"a": 17.484, "b": 3.92, "c": 8.379, "beta": 104.39}, "sites": [["Dy", "4i", 0.1464, 0, 0.0753], ["Dy", "4i", 0.5018, 0, 0.2007], ["B", "2a", 0, 0, 0], ["I", "2c", 0, 0, 0.5], ["Br", "4i", 0.3288, 0, 0.1636], ["Br", "4i", 0.3276, 0, 0.6683]], "relaxed_in": "r²SCAN+rVV10", "starting_structure": "a calculated one from the Open Quantum Materials Database"}, "ground_state": {"method": "r²SCAN+rVV10", "program": "our DFT code", "energy_above_hull_meV_per_atom": 2, "magnetic_order_without_4f_moments": "none"}, "notes_on_the_results": {"notes": ["The plasma frequency is 3.44 eV along b, 1.17 at 25° from [10−1] and 0.85 at 15° from [101], with a root mean square of 2.16. On their own k-mesh, these sums have 0.37 states per eV and atom at the Fermi level.", "The resistivity times λ is 17.5 × 10⁻¹⁶ Ω m² along b, 106 at 24° from [10−1] and 180 at 15° from [101], with a harmonic mean of 41.5.", "The remaining notes are on the crystal's structure and ground state.", "Dy is really divalent in salts such as its diiodide, but is held trivalent here. This crystal's salt-forming anions can't take three electrons from each Dy, so it may really hold Dy²⁺, with another gap, volume and energy, or lie above a mixture that does."]}, "run_times": {"this_property": ["Our DFT code, r²SCAN+rVV10 single point with band energies, 7 runs (10 atoms, 160 k-points): from 11 s (bands at 86 k-points) to 30 s (bands at 1,513 k-points) on 16 vCPUs, summing to 2.5 min.", "BoltzTraP2, band interpolation and Boltzmann transport, 4 runs (10 atoms, 2 bands): from 2 s (86 irreducible k-points) to 8 s (1,513 irreducible k-points) on 4 vCPUs (AMD EPYC), summing to 16 s.", "Together these used 41 vCPU-minutes."]}}